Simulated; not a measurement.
{"formula": "SnTa3S6", "space_group": "P6_3/mcm", "property": "phonon-limited electrical resistivity", "method": {"name": "Harmonic phonons and their coupling to the electrons by linear response in PBEsol, with spin–orbit coupling, and then the Boltzmann equation, whose result our own script scales to the converged plasma energy", "program": "dft", "known_error": "In our tests on 16 heavy metals it gave 0.6 to 1.3 times the measured resistivities, and typically 0.85 times."}, "notes": ["The mesh of phonons stands for a supercell 11 Å wide. The electrons' smearing of 0.4 eV, with which the phonons were calculated, can hide a weak charge-density wave. For the sums over the Fermi surface, the phonons and their coupling were interpolated onto a much denser mesh.", "The resistivity that is given without an axis is the inverse of the conductivity's mean over directions, the mean free path is a mean too, and the plasma energy a root mean square.", "In our tests on 19 superconductors, which were without spin–orbit coupling, λ in PBEsol missed the value inferred from experiment by a factor of 1.4 on average.", "It's in PBEsol since we don't run r²SCAN's linear response with spin–orbit coupling."], "caution": "Some of these results are doubtful; see the notes after them.", "structure": {"cell": {"a": 5.791, "c": 14.584}, "sites": [["Sn", "2b", 0, 0, 0], ["Ta", "2a", 0, 0, 0.25], ["Ta", "4c", "1/3", "2/3", 0.25], ["S", "12k", 0.3351, 0, 0.1436]], "relaxed_in": "r²SCAN", "starting_structure": "a calculated one from the Materials Project"}, "values": {"resistivity_300K_microohm_cm": 55, "resistivity_by_axis_300K_microohm_cm": {"a": 38, "c": 840}, "resistivity_rise_300K_percent_per_K": 0.37, "resistivity_77K_microohm_cm": 8.4, "resistivity_of_8nm_wire_along_best_of_three_axes_300K_microohm_cm": 58, "current_weighted_mean_free_path_300K_nm": 6.7, "drude_lifetime_300K_fs": 16, "electronic_thermal_conductivity_by_wiedemann_franz_300K_W_per_m_K": 13, "plasma_energy_eV": 2.3, "plasma_energy_by_axis_eV": {"a": 2.8, "c": 0.62}, "root_mean_square_fermi_speed_1e6_m_per_s": 0.41, "states_of_both_spins_at_fermi_level_per_eV_per_atom": 0.26, "electron_phonon_coupling_lambda": 0.27, "transport_electron_phonon_coupling": 0.27, "phonon_energy_below_which_half_of_the_transport_coupling_lies_meV": 16, "phonon_energy_below_which_half_of_the_resistivity_at_77K_lies_meV": 15}, "ground_state": {"method": "r²SCAN", "program": "dft", "energy_above_hull_meV_per_atom": 0, "magnetic_order": "none"}, "notes_on_the_results": {"notes": ["The values aren't for the structure given, but for the one to which it relaxes again in PBEsol without spin–orbit coupling, where its volume is 2.8% smaller.", "In μΩ cm, the resistivity is 1207 times the transport coupling, λ_tr, over the square of the plasma energy in eV, times 0.94 for how fully 300 K excites the phonons, and times 0.99 for the rest: the current favours the states that scatter least, and the bands change within kT of the Fermi level. The rise with temperature and the value at 77 K are by Ziman's formula, which at 77 K lay 10 to 80% above the full Boltzmann equation in our tests.", "The wire is a square one along a, the best of three directions at right angles, whose walls scatter every electron diffusely. Wires in other directions may differ: in our two tests on cubic metals, they gave up to 7% more in NiAl, and about twice as much in ReO₃.", "The mean free path isn't scaled to the converged plasma energy, and its convergence with the mesh for the Fermi surface wasn't checked. With an eighth of the points on the mesh for the Fermi surface, the resistivity comes out within 1%, and the wire's differs by under 1%. The full mesh's density of states is within 3% of the converged one. The phonons' own mesh wasn't refined. At q = (0, 0, 0.5) and q = (0.5, 0, 0.5) in the reciprocal axes of the cell that is given, where a distortion would double the primitive cell, the phonons are merely interpolated, so an instability there could be missed."]}, "run_times": {"this_property": ["PBEsol single point, 2 runs (20 atoms): 8 s (32 k-points) and 19 s (324 k-points) on 4 vCPUs (AMD EPYC).", "PBEsol relaxation (20 atoms, 147 k-points, 6 steps): 10 s on 16 vCPUs (AMD EPYC).", "PBEsol+SOC DFPT electron–phonon coupling with its ground state, Boltzmann resistivity and Eliashberg equations (20 atoms, 108 k-points, 4-point q-mesh, 2,048-point fine k- and q-mesh): 91 min on 60 vCPUs (Intel Xeon).", "Together these used 91 vCPU-hours."]}}